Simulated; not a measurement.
{"formula": "NaLaScNbO6", "space_group": "C2/m", "property": "orbital make-up of the electronic states", "method": {"name": "r²SCAN, with Löwdin's projections of the states", "program": "our DFT code", "known_error": "In our tests on 61 crystals, our DFT code and VASP agreed within 0.05 eV on a centre and 1 point on a share nine times in ten, but another choice of orbitals often changes a share by 10 to 60% of itself, and typically moves a centre by 0.1 eV, or by 0.3 for an early metal's d and 0.7 for a metal's p."}, "notes": ["Our DFT code projects the states on free atoms' orbitals, made orthogonal by Löwdin's method, and our own script averages over energy, so counts and shares are approximate.", "A shell's centre is the mean energy of the middle 80% of its filled states, over all its element's atoms, and its marks are the means around their 10% and 90% points. Its count includes its share of the bonds, so a formally empty shell has one too.", "What a shell has below the lowest energy that is counted, as in the 2s bands of N, O and F, is left out, so its count can be short.", "Energies are from the valence-band top, and states are counted down to −12 eV. A shell may have gaps between its marks, so its centre is a mean and needn't be a level. Weight in a distant band can pull a mark far out, and the centre too.", "The shares of the highest filled and the lowest empty state are means over any states that are degenerate with them. Those within 0.3 eV can differ, since a flatter band nearby can outweigh that state.", "The rest of the states lies in shells that aren't named, such as most elements' outer s, or in no orbital, as between the atoms. Most metals' empty p shells aren't projected on, so their neighbours' counts and shares take in part of that weight.", "The d shells of La and Sc are wide enough to take in part of the neighbours' states, so their weight in the filled states can be too high.", "The f shell of La is empty in the free atom, so its count is mixed in from other states, and its weight in the filled states depends much on the projection.", "r²SCAN puts the empty f levels of La too low, so their share of the lowest empty states can be too high.", "The remaining notes are on the crystal's structure and ground state.", "In a wide-gap oxide of Ti, V, Nb, Ta, Mo or W, the gap in r²SCAN is typically 0 to 15% below the measured edge of absorption, by our tests."], "values": {"filled_shells": {"La 5d": {"electrons_per_atom": 1.1, "centre_eV": -2.36, "lower_mark_eV": -3.9, "upper_mark_eV": -0.7}, "La 4f": {"electrons_per_atom": 0.2, "centre_eV": -1.33, "lower_mark_eV": -3.2, "upper_mark_eV": -0.4}, "Sc 3d": {"electrons_per_atom": 1.2, "centre_eV": -2.52, "lower_mark_eV": -3.9, "upper_mark_eV": -1.0}, "Nb 4d": {"electrons_per_atom": 2.5, "centre_eV": -3.48, "lower_mark_eV": -4.1, "upper_mark_eV": -2.2}, "O 2p": {"electrons_per_atom": 4.9, "centre_eV": -1.88, "lower_mark_eV": -3.7, "upper_mark_eV": -0.4}}, "shares_within_0.3_eV_of_the_valence_band_top_percent": {"O 2p": 94, "La 5d": 2, "La 4f": 1, "Sc 3d": 1, "the rest": 3}, "shares_within_0.3_eV_of_the_conduction_band_bottom_percent": {"Nb 4d": 55, "Sc 3d": 26, "O 2p": 9, "La 4f": 4, "La 5d": 3, "the rest": 3}, "shares_of_the_highest_filled_state_percent": {"O 2p": 94, "La 5d": 2, "La 4f": 1, "the rest": 2}, "shares_of_the_lowest_empty_state_percent": {"Nb 4d": 57, "Sc 3d": 27, "O 2p": 6, "La 4f": 6, "La 5d": 2, "the rest": 2}}, "structure": {"cell": {"a": 7.925, "b": 8.019, "c": 8.026, "beta": 90.11}, "sites": [["Na", "4g", 0, 0.247, 0], ["La", "4h", 0, 0.2455, 0.5], ["Sc", "4i", 0.2517, 0, 0.7553], ["Nb", "4i", 0.2491, 0, 0.2351], ["O", "4i", 0.008, 0, 0.2022], ["O", "4i", 0.1885, 0, 0.4984], ["O", "4i", 0.3086, 0, 0.0083], ["O", "4i", 0.4939, 0, 0.3163], ["O", "8j", 0.2515, 0.2431, 0.2758]], "relaxed_in": "r²SCAN", "starting_structure": "a calculated one from the Materials Project"}, "ground_state": {"method": "r²SCAN", "program": "our DFT code", "energy_above_hull_meV_per_atom": 0, "magnetic_order": "none"}, "run_times": {"this_property": ["Our DFT code, r²SCAN single point with density of states (20 atoms, 75 k-points, 700-point k-mesh for the density of states): 44 s on 16 vCPUs (Intel Xeon)."]}}